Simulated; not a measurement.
{"formula": "Ba2ZrS4", "space_group": "I4/mmm", "property": "an insulator's quasiparticle gap, as photoemission measures it", "method": {"name": "G₀W₀, starting from the crystal as relaxed in r²SCAN+rVV10", "program": "dft", "settings": {"start": "HSE06"}, "as_run": ["G₀W₀ from HSE06, by the DFT code, on the structure that r²SCAN+rVV10 relaxed in the DFT code, with the screening's full dependence on frequency and without spin–orbit coupling or phonons."], "by_quantity": ["band gap, least direct gap: G₀W₀ from HSE06"], "in_general": "One step of many-body perturbation theory corrects a starting functional's band edges for screened exchange and correlation. Excitons, phonons and spin–orbit coupling, which usually lower absorption edges, are left out. Started from r²SCAN it averaged 0.1 eV above 24 simple solids' measured gaps, and started from HSE06 0.3, scattering by 0.2. From r²SCAN, shallow filled d levels left gaps too narrow, by 1.4 eV in CuCl and 0.5 in ZnO, probably partly because our basis is incomplete. The DFT code calculates the quasiparticle levels. Our own scripts extrapolate them in plane waves and k-points, interpolate the corrections onto the crystal's denser bands, and for heavy atoms may estimate spin–orbit coupling from its effect in r²SCAN."}, "notes": ["G₀W₀ from HSE06, by the DFT code, on the structure that r²SCAN+rVV10 relaxed in the DFT code, with the screening's full dependence on frequency and without spin–orbit coupling or phonons."], "structure": {"cell": {"a": 4.959, "c": 15.761}, "sites": [["Ba", "4e", 0, 0, 0.3582], ["Zr", "2a", 0, 0, 0], ["S", "4c", 0, 0.5, 0], ["S", "4e", 0, 0, 0.1636]], "relaxed_in": "r²SCAN+rVV10", "starting_structure": "a calculated one from the Materials Project"}, "values": {"band_gap_by_G₀W₀_from_HSE06_in_eV": 1.87, "least_direct_gap_by_G₀W₀_from_HSE06_in_eV": 2.1, "excess_of_the_least_direct_gap_over_the_band_gap_by_G₀W₀_from_HSE06_in_eV": 0.23}, "notes_on_the_results": {"notes": ["Band gap by G₀W₀: 1.87 eV, indirect, from the zone-boundary point k = (0.5, 0.5, 0) to Γ. The least direct gap is 2.10 eV, at Γ. Here k is in the reciprocal axes of the conventional cell.", "In HSE06, G₀W₀'s two edge states lie 1.35 eV apart. With bare exact exchange in place of HSE06's exchange and correlation they would lie 7.8 eV apart, so screening takes back 6.0 eV. The quasiparticles' weights Z are 0.76 at the top and 0.79 at the bottom.", "Convergence: 75 k-points, with the screening and the empty bands cut off at 100 eV, give an unconverged 1.84 eV. Extrapolating the mesh, from 32 and 75 points, changes that by 0.00 eV. Extrapolating the basis, by runs with harder PAW files and cutoffs of up to 260 eV on a coarser mesh, from r²SCAN, and by a remainder that is fitted to higher cutoffs in small cells, changes it by +0.03 eV. The numerical error is about ±0.06 eV, mostly from the basis.", "Spin–orbit coupling changes r²SCAN's gap by under 0.02 eV."], "on_the_method": {"caveats": ["The numerical error is about ±0.06 eV, mostly from the basis."], "uncertainty_of_the_calculation": {"band gap": "0.06 eV"}}}, "run_times": {"this_calculation": ["G₀W₀@HSE06 quasiparticle energies with their ground state (7 atoms, 32 k-points, 468 bands, 100 eV screening cutoff): 44 s on 4 vCPUs (AMD EPYC).", "G₀W₀@HSE06 quasiparticle energies with their ground state (7 atoms, 75 k-points, 468 bands, 100 eV screening cutoff): 54 s on 16 vCPUs (Intel Xeon).", "G₀W₀@r²SCAN quasiparticle energies with their ground state, 3 runs (7 atoms, 16 k-points): from 18 s (468 bands, 100 eV screening cutoff) to 72 s (961 bands, 165 eV screening cutoff) on 4 vCPUs (Intel Xeon), summing to 2.0 min.", "G₀W₀@r²SCAN quasiparticle energies with their ground state (7 atoms, 16 k-points, 1,873 bands, 260 eV screening cutoff): 59 s on 16 vCPUs (Intel Xeon).", "r²SCAN+rVV10 single point with band energies (7 atoms, 147 k-points, bands at 13 k-points): 8 s on 4 vCPUs (Intel Xeon).", "r²SCAN single point, 2 runs (7 atoms): 6 s (75 k-points) and 11 s (243 k-points) on 4 vCPUs (AMD EPYC).", "r²SCAN single point with band energies, 2 runs (7 atoms, 147 k-points): 9 s (bands at 7 k-points) and 12 s (bands at 66 k-points) on 4 vCPUs (AMD EPYC).", "r²SCAN+SOC single point with band energies (7 atoms, 72 k-points, with a search for the band edges over many further k-points): 21 s on 16 vCPUs (Intel Xeon).", "Together these used 50 vCPU-minutes."]}}